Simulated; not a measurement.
{"formula": "BaPdAu", "space_group": "P-6m2", "property": "Bader charges", "method": {"name": "r²SCAN, with Bader's analysis of the density", "program": "our DFT code", "known_error": "In our tests on over 100 crystals, our DFT code's and VASP's mean charges of an element differed by 0.01 e in the median, and by about 0.3 e at most, in perchlorates, where our DFT code's match a calculation with all the electrons."}, "notes": ["A Bader charge is not an oxidation state: in a salt it's usually smaller, and in an alloy it also counts how the atoms share the space.", "Our own script averages the atoms' charges, and gives any maximum of the density on a bond between two like atoms of a non-metal or metalloid to those atoms.", "Electrons between the atoms, as in an electride, count as an atom's unless the density has a maximum there.", "The values leave out spin–orbit coupling."], "values": {"mean_charges_e": {"Ba": 1.35, "Pd": -0.59, "Au": -0.77}, "mean_basin_volumes_Å3": {"Ba": 26.4, "Pd": 26.1, "Au": 29.3}}, "structure": {"cell": {"a": 4.659, "c": 4.355}, "sites": [["Ba", "1a", 0, 0, 0], ["Pd", "1d", "1/3", "2/3", 0.5], ["Au", "1f", "2/3", "1/3", 0.5]], "relaxed_in": "r²SCAN", "starting_structure": "a calculated one from the Alexandria database"}, "ground_state": {"method": "r²SCAN", "program": "our DFT code", "energy_above_hull_meV_per_atom": 47, "magnetic_order": "none"}, "run_times": {"this_property": ["Our DFT code, r²SCAN single point with Bader charges (3 atoms, 2,940 k-points): 20 s on 4 vCPUs (AMD EPYC)."]}}